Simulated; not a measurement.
{"film": "hydrogenated amorphous silicon carbonitride (SiCN:H) with 39% H", "guest": "Li", "charge": "+1", "method": "Plane-wave PAW DFT in our DFT code, at Γ, in fixed periodic cells with one added atom of the guest. Many starts were proposed by a learned potential, and r²SCAN found every structure here, with a cutoff of 330 eV, coarse grids and a held total spin. Energies are single points at those structures, with a free spin and the program's search for lower electronic states, in r²SCAN, r²SCAN+rVV10 and PBEsol at 570 eV, and in HSE06 and DD-PBE0 at 510 eV. (The cutoffs are smooth, and the program's warnings quote their upper ends, 10% higher.) Another method may prefer another site, spin or path than r²SCAN's. DD-PBE0 is PBE0 with 1/ε∞ of exact exchange, here 0.3. A full shell with a wide gap was tested for a magnetic state only in r²SCAN. There is no spin–orbit coupling, and no thermal or zero-point term. A cell's highest filled and lowest empty Kohn–Sham levels are given where they lie at the guest, shifted for its images, which can put them outside the gap.", "cells": "The film is modelled by 5 periodic cells, with no surface, which were chosen from 12 for a low energy and a wide gap. Each was built from chosen groups, with no dangling bond, by Wooten, Winer and Weaire's bond switching on our own rough springs, at a chosen 1.9 g/cm³, so its chemistry is assumed, and a deposited film has more defects. The learned potential PET-MAD-S 1.6 then relaxed each, with or without a brief anneal, and kept whichever of 50 or more local disturbances lowered it, and r²SCAN+rVV10 relaxed it to zero stress. This record uses 4 of them.", "check_against_measurements": "This film and charge haven't been checked. In the method's main check, which it missed, singly charged ions' barriers in SiO₂ and As₂Se₃ were about a quarter too low. Six looser comparisons were from 56% too low to 31% too high, and four disputed or doubtful measurements were missed by factors of 2 to 9.", "known_errors": "Cells' barriers scatter by a median 21% of their mean. A missed chain leaves a barrier too high, and a missed site too low. Searched twice as hard from another seed, 11 barriers under 2.8 eV moved by a mean of 7% (37% at worst). Higher ones are usually too high: 11 moved by a mean of 12% (39% at worst), mostly downwards. The RPA, at r²SCAN's structures, differed from 113 full shells' barriers by a mean of 4%, and VASP's r²SCAN from 14 barriers by 1%. In cells four times as large, 9 barriers at charge +1 moved by a mean of 1.4%, and 3 other saddles weren't found again. Real films have rarer and deeper traps, and other defects, than a few small cells do.", "film_alone": {"atoms_in_a_cell": {"Si": 36, "N": 22, "C": 28, "H": 54}, "density_g_per_cm3": 1.89, "r²SCAN_permittivity_at_Γ_as_a_median_of_three_cells": {"static": 4.92, "optical": 3.31}, "gap_at_Γ_eV": {"r²SCAN": 4.04, "r²SCAN+rVV10": 3.95, "PBEsol": 3.52, "HSE06": 4.76, "DD-PBE0": 5.89}}, "definitions": "A cell's barrier is the highest top on the lowest chain of hops found that takes the guest from its lowest site to a site at least 10 Å away, and counts from the lowest site. The search, in r²SCAN, pulled the guest from the low sites in many directions, ran elastic bands between some of them, converged the saddles that mattered, and relaxed to both sides of each. The other methods were run only at the first site and r²SCAN's one or two highest tops, so they can miss their own highest. It's that atom's own barrier, with no field and no other defect. The charge is the whole cell's, and the barrier has no correction for its images. The film's strain energy is that of its atoms as they stand, with the guest taken away, over the untouched film. Its lasting change compares the last site with the first, each emptied and relaxed. Two of the film's atoms count as bonded up to 0.33 Å over their covalent radii's sum, unless both are Si, Ge, B or P and they share two or more N, O or C neighbours. A bond is listed as broken or made only if their distance also changes by over 0.5 Å, and a metal's contacts with metals, Si or Ge aren't listed.", "this_charge's_mean_energy_over_the_stablest_at_mid-gap_eV": {"r²SCAN": 0.0, "HSE06": 0.0}, "mean_barrier_eV": {"r²SCAN": 1.07, "r²SCAN+rVV10": 1.06, "PBEsol": 1.07, "HSE06": 1.14, "DD-PBE0": 1.16}, "methods_spread_percent_of_r²SCAN's": 9, "methods_agree_on_the_cells'_order": true, "rates": {"about": "log₁₀ of the rate a second of such a move, from each method's mean barrier, with an assumed prefactor of 10¹³ a second, no field, and the film and the charge unchanged. An error of 0.2 eV is 1.5 powers of ten at 400 °C.", "100 °C": {"r²SCAN": -1.5, "r²SCAN+rVV10": -1.3, "PBEsol": -1.5, "HSE06": -2.4, "DD-PBE0": -2.7, "r²SCAN's_slowest_and_fastest_cells": [-3.0, 1.8]}, "400 °C": {"r²SCAN": 5.0, "r²SCAN+rVV10": 5.1, "PBEsol": 5.0, "HSE06": 4.5, "DD-PBE0": 4.3, "r²SCAN's_slowest_and_fastest_cells": [4.1, 6.8]}}, "by_cell": {"cell 1": {"search": "111 pulls and 5 bands met 45 sites and 11 converged saddles, in 5,263 force calls, of which the last 3,736 gained little or nothing.", "barrier_eV": {"r²SCAN": 1.18, "r²SCAN+rVV10": 1.18, "PBEsol": 1.24, "HSE06": 1.23, "DD-PBE0": 1.25, "RPA on r²SCAN's orbitals, at Γ only, with a screening cutoff of 400 eV": 1.22}, "r²SCAN": {"lowest_site": {"film's_bonds_changed": "none", "neighbours_Å": "N 2.02, N 2.15, N 2.44", "guest's_Bader_charge_e": 0.9, "cell's_moment_μB": 0, "film's_strain_energy_eV": 0.44, "atoms_within_3.6_Å_of_the_guest_xyz": "N 0.78 -1.21 1.41; N 1.46 0.78 -1.37; H -0.30 1.41 1.80; H 0.93 2.13 0.71; N -2.10 -1.21 -0.30; H -1.65 1.81 -0.90; N 1.29 -1.91 -1.29; Si 0.94 -2.60 0.25; C 0.44 2.20 1.68; H -2.76 -0.56 0.14; Si -2.02 -0.47 -1.95; H 2.00 1.63 -1.21; Si 2.52 -0.64 -1.24; N -0.48 -0.56 -2.80; Si 0.58 0.83 -2.90; C -2.39 1.31 -1.53; Si 2.41 -0.71 1.96; Si -0.16 -1.83 2.79; Si -2.12 -2.64 0.76; Si 0.39 -2.08 -2.78; C 3.41 -0.79 0.38; H -0.09 3.15 1.70; H -2.42 -0.96 2.47"}, "highest_top": {"distance_from_the_lowest_site_Å": 2.9, "film's_bonds_changed_since_then": "none", "neighbours_Å": "N 1.98, H 2.09, H 2.12", "guest's_Bader_charge_e": 0.92, "cell's_moment_μB": 0, "film's_strain_energy_eV": 0.38, "atoms_within_3.6_Å_of_the_guest_xyz": "N 0.29 -1.58 -1.16; H -0.55 1.27 -1.56; H 0.31 -1.03 1.83; H 1.21 1.48 -1.18; C 0.48 1.17 -1.94; H -0.69 -1.74 -1.43; H -2.61 -0.60 -0.07; Si 0.78 -0.58 -2.61; C 0.81 -2.01 1.82; Si 0.63 -2.81 0.08; H 2.55 1.37 1.07; H 0.55 1.92 -2.73"}, "hops": [{"top_eV": 1.18, "neighbours_at_the_top_Å": "N 1.98, H 2.09, H 2.12", "next_site_eV": 0.68, "neighbours_there_Å": "H 1.90, N 2.08, N 2.13", "guest_moves_Å": 4.8, "film's_largest_move_Å": 2.5, "lesser_sites_passed": 1}, {"top_eV": 1.17, "neighbours_at_the_top_Å": "N 1.96", "next_site_eV": 0.8, "neighbours_there_Å": "N 2.03, H 2.11, N 2.23", "guest_moves_Å": 5.6, "film's_largest_move_Å": 1.9, "lesser_sites_passed": 1}, {"top_eV": 0.98, "neighbours_at_the_top_Å": "H 1.90, N 2.02", "next_site_eV": 0.12, "neighbours_there_Å": "N 2.07, N 2.08, N 2.17", "guest_moves_Å": 1.6, "film's_largest_move_Å": 2.1}, {"top_eV": 1.02, "top_is": "a site with next to no barrier beside it", "neighbours_at_the_top_Å": "H 1.99, H 2.05, H 2.16, N 2.22, N 2.51, Si 2.73", "next_site_eV": 1.02, "neighbours_there_Å": "H 1.99, H 2.05, H 2.16, N 2.22, N 2.51, Si 2.73", "guest_moves_Å": 2.6, "film's_largest_move_Å": 0.8}], "film's_bonds_changed_at_the_end": "none", "lasting_change_in_the_film_eV": 0.04}}, "cell 2": {"search": "219 pulls and 6 bands met 105 sites and 40 converged saddles, in 11,901 force calls, of which the last 4,085 gained little or nothing.", "barrier_eV": {"r²SCAN": 1.18, "r²SCAN+rVV10": 1.17, "PBEsol": 1.1, "HSE06": 1.23, "DD-PBE0": 1.24}, "r²SCAN": {"lowest_site": {"film's_bonds_changed": "none", "neighbours_Å": "N 1.92, N 1.92, H 1.98, H 2.02, H 2.16", "guest's_Bader_charge_e": 0.89, "cell's_moment_μB": 0, "film's_strain_energy_eV": 0.76, "atoms_within_3.6_Å_of_the_guest_xyz": "N -1.41 1.17 0.57; N 1.28 1.01 -1.01; H -0.99 -1.63 -0.52; H 1.17 -0.85 1.41; H 0.32 -1.27 -1.71; H -0.58 -1.09 1.82; H -2.10 0.43 0.73; C -0.73 -1.54 -1.58; H 1.59 0.53 -1.85; C 0.45 -1.16 2.18; Si 2.62 1.30 0.07; Si -1.94 2.18 -0.80; Si 0.93 2.68 -1.59; N 1.76 2.53 1.04; H 0.63 -2.21 2.36; H -0.82 -2.57 -1.95; Si -1.46 2.05 2.17; Si -2.02 -0.58 -2.59; N -0.57 3.22 -0.97; H 3.13 -0.63 1.53; C -2.05 1.33 -2.56; N 3.38 0.29 1.19"}, "highest_top": {"distance_from_the_lowest_site_Å": 7.9, "film's_bonds_changed_since_then": "none", "neighbours_Å": "H 1.89, H 1.98, H 2.13, Si 2.53, C 2.58, Si 2.75", "guest's_Bader_charge_e": 0.91, "cell's_moment_μB": 0, "film's_strain_energy_eV": 0.41, "atoms_within_3.6_Å_of_the_guest_xyz": "H 1.21 -0.28 -1.42; H 1.39 -1.41 -0.02; H 1.05 1.83 0.27; C 1.25 -1.33 -1.11; H 0.70 -0.75 2.00; C 0.11 2.41 0.20; Si -1.40 1.80 1.11; C -2.48 0.67 0.15; N -1.79 -1.65 -1.21; Si -2.47 -1.15 0.34; H -0.09 2.63 -0.86; H -2.50 0.97 -0.90; Si -0.28 -2.34 -1.69; Si -0.57 -0.57 2.83; N -0.85 1.18 2.65; C -1.81 -1.61 2.01"}, "hops": [{"top_eV": 1.18, "neighbours_at_the_top_Å": "H 1.80, H 1.80, N 2.00", "next_site_eV": 0.39, "neighbours_there_Å": "H 1.85, N 2.06, C 2.22, N 2.31", "guest_moves_Å": 4.8, "film's_largest_move_Å": 1.8, "lesser_sites_passed": 1}, {"top_eV": 0.72, "neighbours_at_the_top_Å": "H 1.74, H 1.88, N 1.96", "next_site_eV": 0.45, "neighbours_there_Å": "N 2.06, N 2.06", "guest_moves_Å": 4.0, "film's_largest_move_Å": 1.1, "lesser_sites_passed": 2}, {"top_eV": 0.77, "neighbours_at_the_top_Å": "H 1.97, N 2.06, Si 2.75", "next_site_eV": 0.27, "neighbours_there_Å": "H 2.03, H 2.05, N 2.05, N 2.05", "guest_moves_Å": 4.5, "film's_largest_move_Å": 1.0, "lesser_sites_passed": 2}, {"top_eV": 0.86, "neighbours_at_the_top_Å": "H 1.88, H 2.00, N 2.05", "next_site_eV": 0.44, "neighbours_there_Å": "H 2.00, N 2.00, H 2.04, N 2.20", "guest_moves_Å": 3.7, "film's_largest_move_Å": 0.4, "lesser_sites_passed": 1}, {"top_eV": 1.18, "neighbours_at_the_top_Å": "H 1.89, H 1.98, H 2.13, Si 2.53, C 2.58, Si 2.75", "next_site_eV": 0.82, "neighbours_there_Å": "H 1.86, N 2.09", "guest_moves_Å": 5.6, "film's_largest_move_Å": 0.5, "lesser_sites_passed": 1}, {"top_eV": 0.96, "neighbours_at_the_top_Å": "H 1.79, H 1.81", "next_site_eV": 0.9, "neighbours_there_Å": "H 1.87, H 2.00, H 2.19", "guest_moves_Å": 2.0, "film's_largest_move_Å": 0.1}], "film's_bonds_changed_at_the_end": "none", "lasting_change_in_the_film_eV": 0.0}}, "cell 3": {"search": "159 pulls and 11 bands met 48 sites and 20 converged saddles, in 7,099 force calls, of which the last 3,590 gained little or nothing.", "barrier_eV": {"r²SCAN": 0.83, "r²SCAN+rVV10": 0.81, "PBEsol": 0.8, "HSE06": 0.91, "DD-PBE0": 0.94}, "r²SCAN": {"lowest_site": {"film's_bonds_changed": "none", "neighbours_Å": "N 2.00, N 2.13", "guest's_Bader_charge_e": 0.92, "cell's_moment_μB": 0, "film's_strain_energy_eV": 0.41, "atoms_within_3.6_Å_of_the_guest_xyz": "N 1.31 -0.50 -1.43; N -1.36 -0.11 1.64; H 1.66 0.08 1.44; H 1.11 2.05 0.54; H -2.15 0.26 1.10; C 2.30 -0.73 1.08; H -1.60 -2.18 0.22; Si -1.50 -1.88 1.68; Si 2.91 -0.35 -0.62; Si 1.53 -2.45 1.26; Si 1.34 0.44 -2.89; Si 1.75 -2.21 -1.70; C 1.72 2.91 0.26; N 1.22 -3.15 -0.35; N 1.46 2.01 -2.37; H -0.47 3.33 -0.97; Si -1.35 0.75 3.19; C 0.04 -2.61 2.42"}, "highest_top": {"distance_from_the_lowest_site_Å": 4.7, "film's_bonds_changed_since_then": "none", "neighbours_Å": "H 1.90, N 2.21", "guest's_Bader_charge_e": 0.93, "cell's_moment_μB": 0, "film's_strain_energy_eV": 0.65, "atoms_within_3.6_Å_of_the_guest_xyz": "H 0.03 -1.05 1.58; N 1.82 -0.96 -0.83; C 1.03 -1.09 2.02; H -0.35 2.07 1.49; H -2.35 0.35 1.02; H -0.87 -0.22 -2.46; Si 2.43 -0.63 0.85; N -2.51 -0.63 0.80; H -1.14 -0.21 2.59; N 2.50 1.12 0.86; H -0.12 2.43 -1.75; H -0.37 -3.12 0.08; H -2.53 1.54 -1.11; Si 1.39 -2.58 -1.46; H 1.15 -2.14 2.27; H 0.26 -2.41 -2.41; Si 2.51 -0.14 -2.36"}, "hops": [{"top_eV": 0.16, "neighbours_at_the_top_Å": "N 2.00, N 2.13", "next_site_eV": 0.0, "neighbours_there_Å": "N 2.00, N 2.13", "guest_moves_Å": 0.0, "film's_largest_move_Å": 1.8}, {"top_eV": 0.83, "neighbours_at_the_top_Å": "H 1.90, N 2.21", "next_site_eV": 0.25, "neighbours_there_Å": "H 1.98, N 2.03, H 2.10, N 2.19", "guest_moves_Å": 8.3, "film's_largest_move_Å": 1.7, "lesser_sites_passed": 2}, {"top_eV": 0.64, "top_is": "a site with next to no barrier beside it", "neighbours_at_the_top_Å": "N 1.98, H 2.09", "next_site_eV": 0.64, "neighbours_there_Å": "N 1.98, H 2.09", "guest_moves_Å": 2.8, "film's_largest_move_Å": 0.7}], "film's_bonds_changed_at_the_end": "none", "lasting_change_in_the_film_eV": 0.0}}, "cell 4": {"search": "245 pulls and 14 bands met 85 sites and 46 converged saddles, in 13,747 force calls, of which the last 3,631 gained little or nothing.", "barrier_eV": {"r²SCAN": 1.1, "r²SCAN+rVV10": 1.09, "PBEsol": 1.15, "HSE06": 1.19, "DD-PBE0": 1.21}, "r²SCAN": {"lowest_site": {"film's_bonds_changed": "none", "neighbours_Å": "H 2.06, N 2.12, N 2.17, N 2.19", "guest's_Bader_charge_e": 0.9, "cell's_moment_μB": 0, "film's_strain_energy_eV": 0.32, "atoms_within_3.6_Å_of_the_guest_xyz": "H 0.44 1.86 0.75; N 1.49 -1.45 -0.39; N -0.83 -1.08 1.69; N -1.89 -0.77 -0.80; H 0.74 1.30 -1.87; H -1.64 1.72 -0.53; H 2.32 -1.24 0.16; Si -1.71 -2.03 0.45; H 2.56 0.10 0.96; Si 0.83 -1.43 2.26; Si -2.71 0.73 -0.17; C 2.06 0.02 1.92; Si 1.06 1.57 2.09; Si 1.78 -0.95 -2.02; C 1.74 0.90 -2.10; Si -1.45 -1.16 -2.52; H 2.45 1.38 -1.42; Si 1.06 -3.09 0.07; Si -1.65 0.12 2.81; N -0.67 -3.28 -0.11; C 0.39 -1.80 -2.84; C -0.18 1.20 3.37"}, "highest_top": {"distance_from_the_lowest_site_Å": 3.1, "film's_bonds_changed_since_then": "none", "neighbours_Å": "H 1.90, H 1.96, H 1.97, H 2.19", "guest's_Bader_charge_e": 0.92, "cell's_moment_μB": 0, "film's_strain_energy_eV": 0.22, "atoms_within_3.6_Å_of_the_guest_xyz": "H -1.37 -1.02 0.83; H 1.73 0.86 -0.31; H 0.85 -1.78 0.05; H -0.69 1.28 -1.63; H -0.39 1.74 1.42; H 0.75 -0.76 2.19; H -2.36 1.03 -0.23; C 1.79 -1.83 -0.52; C 1.69 1.93 -0.56; H 1.67 -1.44 -1.53; H -1.43 -1.51 -1.94; H 2.55 -1.28 0.03; Si 0.25 2.46 -1.73; H -2.39 0.70 1.76; C -0.02 2.70 1.81; Si -2.41 -2.05 1.26; H 2.65 2.05 -1.07; Si 1.72 2.95 1.06"}, "hops": [{"top_eV": 1.1, "neighbours_at_the_top_Å": "H 1.90, H 1.96, H 1.97, H 2.19", "next_site_eV": 0.14, "neighbours_there_Å": "N 2.17, N 2.21, N 2.22", "guest_moves_Å": 5.6, "film's_largest_move_Å": 0.2, "lesser_sites_passed": 2}, {"top_eV": 0.43, "neighbours_at_the_top_Å": "N 1.99, H 2.14, N 2.15", "next_site_eV": 0.14, "neighbours_there_Å": "N 2.17, N 2.22, N 2.22", "guest_moves_Å": 0.0, "film's_largest_move_Å": 1.8, "lesser_sites_passed": 2}, {"top_eV": 0.51, "neighbours_at_the_top_Å": "N 1.99, H 2.00, H 2.13", "next_site_eV": 0.38, "neighbours_there_Å": "H 1.86, N 2.09, N 2.30, N 2.39", "guest_moves_Å": 3.0, "film's_largest_move_Å": 0.6}, {"top_eV": 1.07, "neighbours_at_the_top_Å": "H 1.73, N 2.00", "next_site_eV": 0.76, "neighbours_there_Å": "N 2.13, N 2.13, H 2.16", "guest_moves_Å": 5.4, "film's_largest_move_Å": 0.8, "lesser_sites_passed": 2}, {"top_eV": 0.92, "neighbours_at_the_top_Å": "H 1.87, N 1.98, H 2.16", "next_site_eV": 0.85, "neighbours_there_Å": "H 1.80, N 2.05, N 2.12", "guest_moves_Å": 1.8, "film's_largest_move_Å": 0.6}], "film's_bonds_changed_at_the_end": "none", "lasting_change_in_the_film_eV": 0.0}}}, "run_times": ["further relaxations at one charge, in r²SCAN at the searches' cutoff, in our DFT code, 4 runs (141 atoms): 758 to 1,059 s each on 8 vCPUs (AMD EPYC).", "a stretch of the search for hops, in r²SCAN at the searches' cutoff, in our DFT code, 12 runs (141 atoms): 3,170 to 7,452 s each on 8 vCPUs (AMD EPYC, Intel Xeon).", "single points in r²SCAN, with the search for lower states, in our DFT code, 13 runs (140 to 141 atoms): 49 to 331 s each on 8 vCPUs (AMD EPYC, Intel Xeon).", "single points in r²SCAN, then r²SCAN+rVV10, then PBEsol, with the search for lower states, in our DFT code, 12 runs (141 atoms): 75 to 116 s each on 8 vCPUs (AMD EPYC, Intel Xeon).", "single points in HSE06, then DD-PBE0, with the search for lower states, in our DFT code, 12 runs (141 atoms): 13 to 25 s each on one H200.", "relaxations of the film with the guest taken out, in r²SCAN at the searches' cutoff, in our DFT code, 4 runs (140 atoms): 184 to 255 s each on 4 vCPUs (AMD EPYC).", "single point with r²SCAN, then the RPA, in our DFT code, 3 runs (141 atoms): 40 to 45 s each on one H200."]}